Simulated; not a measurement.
{"film": "fluorosilicate glass (SiOF) with 7% F", "gas": "Xe", "method": "Plane-wave PAW DFT in VASP 6.6.1, at Γ, in fixed periodic cells with one neutral molecule or atom of the gas. The learned potential PET-MAD-S 1.6, with D3, proposed the sites and paths, and chose the optimiser's steps. Any structure here was then relaxed on r²SCAN+rVV10's own forces, with a cutoff of 400 eV and VASP's standard PAW datasets for most non-metals. Those settings also gave the vibrations, and leave multiple bonds such as N₂'s about 1% too long. Energies are single points at those structures, with more accurate datasets and a cutoff of 600 eV, in r²SCAN+rVV10, rev-vdW-DF2, PBE0-D3(BJ) and r²SCAN. The last lacks long-range dispersion, and any of them may prefer another site or path than the first's. Spin is assumed to be absent. Energies have no zero-point or thermal term, unless they say so.", "cells": "The film is modelled by 5 periodic cells, with no surface, which were chosen from 12 for a low energy and a wide gap. Each was built from chosen groups, with no dangling bond, by Wooten, Winer and Weaire's bond switching on our own rough springs, at a chosen 2.1 g/cm³, so its chemistry is assumed, and a deposited film has more defects. The learned potential PET-MAD-S 1.6 then relaxed each, with or without a brief anneal, and kept whichever of 50 or more local disturbances lowered it, and r²SCAN+rVV10 relaxed it to zero stress. This case tried 5 of them, with their atoms relaxed again in VASP.", "check_against_measurements": "This case has no verdict of its own. r²SCAN+rVV10's medians, with zero-point energy, were compared with measurements by marks that were set beforehand. For He, Ne, H₂, O₂, Ar and N₂ in plain, melt-quenched amorphous SiO₂ they're 0.07 eV from silica glass's heats of solution on average, and five bind too strongly. That passes the mark of 0.1 eV, but is 64% of their mean size, so it shows little more than that they're small. SiO₂ of ordinary density that was built by bond switching does the same.", "known_errors": "These are in r²SCAN+rVV10, with percentages of the values' mean size. A case's cells scatter by 0.12 eV (33%) on average, as a standard deviation, so a median of five is itself rough. In cells of 22 films, nearly all of light elements, eight k-points, relaxing at the final settings, or single points in a second code (our DFT code) each moved the value by at most 0.006 eV (under 2%) on average, as did eight copies of the cell with one molecule, in the learned potential. A harder search from another seed found a site more than 0.05 eV lower in 1 of 30 cells, by 0.38 eV (57% of that one).", "film_alone": {"atoms_in_a_cell": {"Si": 36, "F": 8, "O": 68}, "density_g_per_cm3": 2.19, "median_gap_at_Γ_eV": {"r²SCAN+rVV10": 6.45, "rev-vdW-DF2": 5.65, "PBE0-D3(BJ)": 8.45, "r²SCAN": 6.57}}, "definitions": "A cell's energy of solution is that of moving one molecule or atom from the vacuum to the lowest site found in that cell, and is negative where it binds. The gas has to stay whole, with no new covalent bond, though it may bind to a metal's ion, and H₂O, NH₃, HF and H₂ to any cation. The potential relaxed it from dozens of starts in each cell, and r²SCAN+rVV10 from the lowest few of those. A real film also has rare sites that cells so small lack, which could hold the first of a gas more tightly. The gas's vibrations are harmonic, with the film held. One whose force constant is negative or under 0.05 eV/Å² is listed as soft, and is raised to that wherever it's used. The film's strain energy is that of its atoms as they stand, with the gas taken away, minus the relaxed film's. Two of the film's atoms count as bonded up to 0.33 Å beyond their covalent radii's sum, but not a metal to a metal, Si or Ge, nor two cations that only share an edge. A bond is listed as broken or made only if their distance also changes by more than 0.5 Å.", "cells_with_a_value": 5, "median_energy_of_solution_eV": {"r²SCAN+rVV10": -0.3, "rev-vdW-DF2": -0.23, "PBE0-D3(BJ)": -0.29, "r²SCAN": 0.06}, "methods_with_dispersion_agree": {"on_the_sign": true, "spread_eV": 0.07, "as_a_percent_of_r²SCAN+rVV10's": 23}, "r²SCAN+rVV10's_median_with_the_gas's_zero-point_energy_eV": -0.29, "by_cell": {"cell 1": {"energy_above_the_free_gas_eV": {"r²SCAN+rVV10": -0.3, "rev-vdW-DF2": -0.23, "PBE0-D3(BJ)": -0.29, "r²SCAN": 0.07}, "r²SCAN+rVV10": {"zero-point_energy_above_the_free_gas's_eV": 0.01, "gas's_wavenumbers_per_cm": [30, 60, 70], "nearest_contacts_Å": "Xe···F 3.14, Xe···O 3.41, Xe···O 3.42, Xe···O 3.43, Xe···O 3.49, Xe···O 3.61", "gas's_Bader_charge": 0.05, "from_its_centre_to_the_untouched_film's_nearest_atom_Å": 3.01, "film's_largest_move_Å": "F 0.19", "film's_strain_energy_eV": 0.04, "film's_bonds_changed": "none", "film's_atoms_within_4_Å_of_that_centre": "F -0.85 2.54 -1.65; O -3.16 -0.06 1.27; O 2.59 1.13 -1.92; O -1.76 -2.25 1.89; O -1.29 -3.06 -1.09; O 3.41 -1.01 -0.63; O 3.35 1.30 0.66; F -0.38 0.21 -3.64; O 1.84 -0.23 3.17; O 2.54 -2.17 1.57; Si 3.60 0.58 -0.77; O 1.73 2.28 2.56; O -0.33 1.15 3.77; Si -2.92 -1.23 2.37; O 0.08 -3.86 1.03"}}, "cell 2": {"energy_above_the_free_gas_eV": {"r²SCAN+rVV10": -0.24, "rev-vdW-DF2": -0.18, "PBE0-D3(BJ)": -0.22, "r²SCAN": 0.13}, "r²SCAN+rVV10": {"zero-point_energy_above_the_free_gas's_eV": 0.01, "gas's_wavenumbers_per_cm": [30, 60, 70], "nearest_contacts_Å": "Xe···F 3.19, Xe···O 3.34, Xe···O 3.37, Xe···O 3.47, Xe···O 3.52, Xe···O 3.58", "gas's_Bader_charge": 0.05, "from_its_centre_to_the_untouched_film's_nearest_atom_Å": 2.98, "film's_largest_move_Å": "F 0.21", "film's_strain_energy_eV": 0.06, "film's_bonds_changed": "none", "film's_atoms_within_4_Å_of_that_centre": "F 1.55 -2.31 1.55; O -0.27 3.27 0.63; O -0.99 -2.46 -2.08; O -2.27 -0.24 -2.62; O -2.07 1.95 2.07; O 3.24 1.50 0.29; O 1.65 3.00 -1.20; O -1.94 -3.05 0.34; F -0.46 -1.64 3.21; Si -1.84 3.13 1.03; O 2.13 1.70 2.70; Si 3.07 -1.97 1.29; O 3.34 -1.94 -0.31; Si -1.13 -3.58 -0.96; O -2.69 2.82 -0.31; Si -1.55 -1.53 -3.24; Si 0.34 3.84 -0.77; O 3.37 -0.54 1.96; Si 3.37 1.07 1.85"}}, "cell 3": {"energy_above_the_free_gas_eV": {"r²SCAN+rVV10": -0.28, "rev-vdW-DF2": -0.22, "PBE0-D3(BJ)": -0.28, "r²SCAN": 0.06}, "r²SCAN+rVV10": {"zero-point_energy_above_the_free_gas's_eV": 0.01, "gas's_wavenumbers_per_cm": [40, 50, 60], "nearest_contacts_Å": "Xe···O 3.35, Xe···O 3.35, Xe···O 3.45, Xe···F 3.48, Xe···F 3.49, Xe···O 3.52", "gas's_Bader_charge": 0.04, "from_its_centre_to_the_untouched_film's_nearest_atom_Å": 3.17, "film's_largest_move_Å": "O 0.19", "film's_strain_energy_eV": 0.04, "film's_bonds_changed": "none", "film's_atoms_within_4_Å_of_that_centre": "O -2.33 -1.67 1.73; O 1.96 2.48 1.11; O 2.01 -2.19 -1.74; F -0.12 -3.00 1.76; F -1.62 2.41 -1.94; O 0.05 -1.35 -3.25; O -0.47 3.46 1.00; O -3.45 0.72 -1.28; O 3.56 1.32 -0.72; Si -2.71 1.42 -2.52"}}, "cell 4": {"energy_above_the_free_gas_eV": {"r²SCAN+rVV10": -0.34, "rev-vdW-DF2": -0.28, "PBE0-D3(BJ)": -0.35, "r²SCAN": -0.02}, "r²SCAN+rVV10": {"zero-point_energy_above_the_free_gas's_eV": 0.01, "gas's_wavenumbers_per_cm": [30, 40, 50], "nearest_contacts_Å": "Xe···F 3.36, Xe···O 3.45, Xe···F 3.46, Xe···F 3.51, Xe···O 3.53, Xe···O 3.60", "gas's_Bader_charge": 0.04, "from_its_centre_to_the_untouched_film's_nearest_atom_Å": 3.3, "film's_largest_move_Å": "F 0.12", "film's_strain_energy_eV": 0.01, "film's_bonds_changed": "none", "film's_atoms_within_4_Å_of_that_centre": "F 2.87 1.66 -0.61; O -3.31 0.67 0.69; F 0.12 -0.75 -3.38; F 0.56 -3.43 0.46; O 1.64 1.40 2.80; O 0.97 -2.81 -2.03; O -0.24 3.12 2.02; O -2.91 -1.54 2.05; Si 0.29 2.18 3.24; O -3.05 1.79 -1.67; O -0.68 -1.65 3.55; Si 0.25 -3.85 -1.03"}}, "cell 5": {"energy_above_the_free_gas_eV": {"r²SCAN+rVV10": -0.37, "rev-vdW-DF2": -0.36, "PBE0-D3(BJ)": -0.43, "r²SCAN": -0.1}, "r²SCAN+rVV10": {"zero-point_energy_above_the_free_gas's_eV": 0.0, "gas's_wavenumbers_per_cm": [10, 20, 40], "nearest_contacts_Å": "Xe···F 3.64, Xe···O 3.66, Xe···O 3.73, Xe···O 3.77, Xe···O 3.87, Xe···F 3.88", "gas's_Bader_charge": 0.03, "from_its_centre_to_the_untouched_film's_nearest_atom_Å": 3.61, "film's_largest_move_Å": "O 0.12", "film's_strain_energy_eV": 0.01, "film's_bonds_changed": "none", "film's_atoms_within_4_Å_of_that_centre": "F 0.00 0.23 -3.63; O -0.70 -3.17 -1.70; O 0.37 3.26 1.78; O -1.11 1.65 3.20; O -2.87 -1.71 -1.96; F 3.33 0.00 1.99; O -2.72 -2.09 1.98"}}}, "run_times": ["r²SCAN+rVV10 relaxation and vibrations of the free gas, in VASP (1 atoms): 48 s on 16 vCPUs (AMD EPYC).", "single points in r²SCAN+rVV10, then rev-vdW-DF2, then r²SCAN, then PBE0-D3(BJ), in VASP, 16 runs (1 to 113 atoms): 169 to 2,405 s each on 16 vCPUs (AMD EPYC, Intel Xeon).", "r²SCAN+rVV10 relaxation of the film alone, in VASP, 10 runs (112 atoms): 262 to 1,238 s each on 16 vCPUs (AMD EPYC, Intel Xeon).", "the search for sites and paths with the learned potential PET-MAD-S 1.6, 5 runs (113 atoms): 750 to 2,960 s each on 16 vCPUs (AMD EPYC, Intel Xeon).", "r²SCAN+rVV10 relaxation of the gas at a site, in VASP, 12 runs (113 atoms): 184 to 500 s each on 16 vCPUs (AMD EPYC, Intel Xeon).", "r²SCAN+rVV10 search for the saddle at a top, in VASP, 13 runs (113 atoms): 311 to 953 s each on 16 vCPUs (AMD EPYC, Intel Xeon).", "r²SCAN+rVV10 relaxations from both sides of the highest top, in VASP, 5 runs (113 atoms): 869 to 2,059 s each on 16 vCPUs (AMD EPYC, Intel Xeon).", "single points in r²SCAN+rVV10, in VASP, 10 runs (112 atoms): 211 to 427 s each on 16 vCPUs (AMD EPYC, Intel Xeon).", "r²SCAN+rVV10 vibrations of the gas in the held film, in VASP, 10 runs (113 atoms): 382 to 632 s each on 16 vCPUs (AMD EPYC)."]}